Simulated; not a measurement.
{"step": "Ir(CH2CHCH2)2* → Ir(CH2CHCH2)(CH2CHCH)* + H*", "face": "Ir(211)", "about": "Part of a network of reactions for the thermal atomic layer deposition of Ir on itself. The slab was cut from the crystal at rev-vdW-DF2's lattice (a = 3.859 Å), and is 8.5 Å thick, with its lowest 50% of atoms held. It has (111) terraces three atoms wide, between (100) steps. In rev-vdW-DF2's tests of this slab with Cl, CO and an adatom, a finer k-mesh than the energies' moved an energy of adsorption by up to 0.008 eV (0.4%), a wider cell (where the site was the same) by 0.009 eV (0.5%), and more held layers by 0.02 eV (1.2%), where the percentages are of those energies' mean size.", "method": "Plane-wave PAW DFT in our DFT code. rev-vdW-DF2 made the structures and vibrations, from starts that learned potentials proposed, and r²SCAN+rVV10, optB88-vdW and RPBE are single points on those structures. optB88-vdW is close kin to rev-vdW-DF2, so their agreement shows little, and RPBE has no dispersion, so it binds large fragments too weakly. A star marks what is adsorbed. Each fragment is alone in its cell on a clean face, where a film that grows is crowded and rough. Energies are electronic, with no zero-point energy unless they say so. The slab is Ir72, with its lowest 36 atoms held, in a cell of 1.09 nm² by 25 Å, with a dipole correction. Its k-mesh is 2×2 shifted for structures and 3×3 shifted for energies, which are extrapolated from a Gaussian smearing of 0.2 eV. Each energy had a search for lower electronic states. rev-vdW-DF2's also tested for a magnet, and the other methods have spin only where it found one. Wavenumbers are with the slab held still, so by the reduced mass the stretch of a bond to one of its atoms is too low, by up to about half where that atom is much the lighter. Reactants and products are each at their lowest found, and apart, from runs that aren't among those timed here. Atoms count as bonded within 1.22 times the sum of their covalent radii plus 0.1 Å, and hollows of different stacking aren't told apart.", "search": "The learned potential PET-MAD began 18 scans and 40 guesses with the bonds half made, and refined the lowest, which it also tried at 24 other places. Another learned potential climbed from 32 copies of the lowest tops. DFT tried 4 of the lowest paths, and a lower one may exist. Moves between sites and conformers are taken to be faster than the step. One calculator jumped between all these structures, which is the likely cause of any warning on its trajectory's energy.", "known_errors": ["Against 15 barriers of small molecules on Ru, Rh, Ir and NiAl, derived from measurements (three are those of functionals that match molecular beams, one of them RPBE), the mean absolute error was 0.41 eV (46% of the mean size) in rev-vdW-DF2, 0.50 (55%) in r²SCAN+rVV10, 0.35 (39%) in optB88-vdW and 0.16 (18%) in RPBE. On average rev-vdW-DF2 put the 7 from the gas 0.56 eV (77%) too low, the 5 splittings on the surface 0.29 eV (31%) too low and the 3 recombinations 0.28 eV (22%) too high. In rev-vdW-DF2, 29 differences between them of over 0.2 eV (0.87 on average) were 58% off, and 86% had the right sign. So rev-vdW-DF2 missed our pass mark (0.2 eV and 25%, with differences under 50% off and 85% right in sign). RPBE met it. Trends between faces are barely tested. No measured case had a halogen, a precursor or a large ligand, or was on Mo or a silicide.", "In all 26 whole reactions that were checked against tabulated enthalpies (of metal halides, carbonyls and RuO₄), all four methods put the way from the gaseous precursor to the film too far uphill, by a mean 1.6 to 1.9 eV a molecule (47% to 57% of the mean size). Their spread doesn't show this error, and how it's shared among the steps is unknown.", "A random 162 steps were searched again on PET-MAD alone, about three times as hard and from another seed. In rev-vdW-DF2 its top was over 0.1 eV lower (about 14% of a typical barrier) in 24, and that much higher in 11. Only 10 of the lower ones were converged saddles that lead to the products, and those were at most 0.5 eV lower.", "As a test of the program alone, VASP made r²SCAN+rVV10 single points on the same structures for 1099 steps of smaller fragments without spin. Its barriers differed from our DFT code's by a mean 0.004 eV (0.6% of their mean size), and by at most 0.03."], "outcome": "The top is a saddle that was converged on DFT's forces, with a negative curvature along its mode. DFT relaxations from its two sides gave the structures before and after it. Those could stop at 0.05 eV/Å, so either may be a shelf and no true minimum.", "top_above_the_reactants_eV": {"rev-vdW-DF2": 0.41, "r²SCAN+rVV10": 0.35, "optB88-vdW": 0.48, "RPBE": 0.47, "range": "0.13 eV, 30% of their mean size (0.13 eV without RPBE)"}, "reaction_energy_eV": {"rev-vdW-DF2": -0.4, "r²SCAN+rVV10": -0.53, "optB88-vdW": -0.29, "RPBE": -0.31, "range": "0.24 eV, 63% of their mean size (0.24 eV without RPBE)", "signs": "agree"}, "rates": {"about": "By transition-state theory, at kT/h over the highest in free energy of the top and the two sides, with no tunnelling, diffusion or count of equivalent paths. Where two fragments meet, a constant is per site, and is to be multiplied by both coverages. The adsorbate's atoms vibrate harmonically on a rigid slab, with imaginary modes and those under 50 cm⁻¹ raised to that, which understates the entropy of what is loosely bound.", "°C": [200, 300, 400], "forward": {"rev-vdW-DF2_zero_point_change_to_the_top_eV": -0.12, "rev-vdW-DF2_prefactor_over_the_top_at_300_°C_per_s": "6.2e+12", "log10_rate_constant_per_s": {"rev-vdW-DF2": [9.6, 10.2, 10.6], "r²SCAN+rVV10": [10.3, 10.8, 11.1], "optB88-vdW": [8.8, 9.5, 10.1], "RPBE": [8.9, 9.7, 10.2], "range": [1.5, 1.3, 1.0], "range_without_RPBE": [1.5, 1.3, 1.0]}}, "backward": {"rev-vdW-DF2_zero_point_change_to_the_top_eV": -0.01, "rev-vdW-DF2_prefactor_over_the_top_at_300_°C_per_s": "1.2e+13", "log10_rate_constant_per_s": {"rev-vdW-DF2": [4.5, 6.1, 7.2], "r²SCAN+rVV10": [3.8, 5.5, 6.6], "optB88-vdW": [4.9, 6.4, 7.4], "RPBE": [4.9, 6.3, 7.4], "range": [1.1, 0.9, 0.8], "range_without_RPBE": [1.1, 0.9, 0.8]}}}, "in_rev-vdW-DF2": {"apart": {"Ir(CH2CHCH2)2*": "Ir to 5 Ir; C to 1 Ir (×3)", "Ir(CH2CHCH2)(CH2CHCH)*": "Ir to 5 Ir; C to 1 Ir (×4)", "H*": "H to 2 Ir"}, "along_the_path": {"before": {"eV_against_the_top_on_the_structures_mesh": -0.17, "parting_C2–H4_Å": 1.16, "bonded": "Ir to 5 Ir; C to 2 Ir; H to 1 Ir; C to 1 Ir (×2)"}, "top": {"eV_against_the_top_on_the_structures_mesh": 0.0, "parting_C2–H4_Å": 1.52, "bonded": "Ir to 5 Ir; C to 2 Ir; H to 1 Ir; C to 1 Ir (×2)"}, "after": {"eV_against_the_top_on_the_structures_mesh": -0.64, "parting_C2–H4_Å": 2.82, "bonded": "Ir to 5 Ir; C to 2 Ir; H to 2 Ir; C to 1 Ir (×2)"}}, "at_the_top": {"bonds_to_the_slab_Å": {"Ir1–Ir(s)": [2.63, 2.67, 2.7, 2.7, 2.77], "C2–Ir(s)": [2.09, 2.16], "H4–Ir(s)": [1.67], "C5–Ir(s)": [2.26], "C10–Ir(s)": [2.13]}, "own_bonds_Å": {"C2–C5": 1.43, "Ir1–C7": 2.14, "C5–C7": 1.47, "Ir1–C13": 2.19, "C10–C13": 1.49, "Ir1–C15": 2.15, "C13–C15": 1.42}, "bader_charge_e": -0.14, "bader_charges_e": {"Ir1": 0.26, "C2": -0.23, "C5": -0.06, "C7": -0.09, "C10": -0.13, "C13": -0.07, "C15": -0.1}, "work_function_eV": {"clean": 5.53, "with_it": 4.53}, "d_band_centre_of_the_bonded_atoms_when_clean_eV": -2.07, "largest_move_of_a_slab_atom_Å": 0.13, "wavenumbers_cm-1": "793i 75 87 96 104 123 143 173 209 296 349 380 393 413 441 483 508 551 594 635 741 748 845 870 891 912 923 939 984 992 1035 1058 1136 1193 1194 1224 1337 1354 1366 1415 1439 1905 2679 2941 2971 2991 3005 3015 3016 3029 3072", "structure_Å": "Ir1 0.00 0.00 0.87; C2 -3.77 -0.11 1.69; H3 -4.47 -0.81 2.16; H4 -4.34 1.29 1.70; C5 -2.44 -0.11 2.24; H6 -2.26 -0.92 2.95; C7 -1.41 0.93 2.19; H8 -1.74 1.88 1.74; H9 -0.90 1.09 3.15; C10 0.48 -2.70 2.06; H11 1.50 -3.18 2.05; H12 -0.20 -3.35 2.63; C13 0.53 -1.30 2.56; H14 -0.12 -1.08 3.41; C15 1.58 -0.38 2.28; H16 1.75 0.47 2.94; H17 2.48 -0.74 1.76; Ir(s) -1.04 0.93 -1.36; Ir(s) 1.11 -0.82 -1.42; Ir(s) 1.41 1.75 -0.62; Ir(s) -2.51 -0.89 0.12; Ir(s) -0.32 -2.57 0.10; Ir(s) -4.62 0.94 0.10"}}, "run_times": ["a search for a fragment's poses with the learned potential PET-MAD (89 atoms): 967 s on 16 vCPUs (AMD EPYC).", "a search for a step's saddles with the learned potential PET-MAD (89 atoms): 1,228 s on 16 vCPUs (Intel Xeon).", "rev-vdW-DF2 search for a saddle and its ends in our DFT code, with the learned potential PET-MAD choosing the steps, 2 runs (89 atoms): 523 to 1,650 s each on 16 vCPUs (AMD EPYC, Intel Xeon).", "rev-vdW-DF2 relaxation of a slab in our DFT code (72 atoms): 37 s on 16 vCPUs (AMD EPYC).", "rev-vdW-DF2 single point on a slab in our DFT code, with a search for lower electronic states, 3 runs (72 to 89 atoms): 23 to 433 s each on 16 vCPUs (AMD EPYC).", "r²SCAN+rVV10 single point on a slab in our DFT code, with a search for lower electronic states, 2 runs (72 to 89 atoms): 120 to 160 s each on 16 vCPUs (AMD EPYC).", "optB88-vdW single point on a slab in our DFT code, with a search for lower electronic states, 2 runs (72 to 89 atoms): 48 to 180 s each on 16 vCPUs (AMD EPYC, Intel Xeon).", "RPBE single point on a slab in our DFT code, with a search for lower electronic states, 2 runs (72 to 89 atoms): 37 to 152 s each on 16 vCPUs (AMD EPYC, Intel Xeon).", "searches for saddles and their ends with a learned potential, and not DFT (89 atoms): 26 s on one shared H100.", "rev-vdW-DF2 force constants of an adsorbate by finite differences in our DFT code, 3 runs (89 atoms): 633 to 2,125 s each on 16 vCPUs (AMD EPYC, Intel Xeon)."]}